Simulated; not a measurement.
{"formula": "Rh8Sn", "space_group": "I4/mmm", "property": "orbital make-up of the electronic states", "method": {"name": "r²SCAN, with Löwdin's projections of the states", "program": "our DFT code", "known_error": "In our tests on 61 crystals, our DFT code and VASP agreed within 0.05 eV on a centre and 1 point on a share nine times in ten, but another choice of orbitals often changes a share by 10 to 60% of itself, and typically moves a centre by 0.1 eV, or by 0.3 for an early metal's d and 0.7 for a metal's p."}, "notes": ["Our DFT code projects the states on free atoms' orbitals, made orthogonal by Löwdin's method, and our own script averages over energy, so counts and shares are approximate.", "A shell's centre is the mean energy of the middle 80% of its filled states, over all its element's atoms, and its marks are the means around their 10% and 90% points. Its count includes its share of the bonds, so a formally empty shell has one too.", "Energies are from the Fermi level, and states are counted down to −12 eV, or −17 for Sn 5s and Sn 5p. A shell may have gaps between its marks, so its centre is a mean and needn't be a level. Weight in a distant band can pull a mark far out, and the centre too.", "Densities of states are of both spins, and are converged to about 5%, except beside narrow peaks and in dips. Those at the Fermi level are averaged over about 0.1 eV, so beside a steep edge they take in its tail.", "The rest of the states lies in shells that aren't named, such as most elements' outer s, or in no orbital, as between the atoms. Most metals' empty p shells aren't projected on, so their neighbours' counts and shares take in part of that weight.", "These states are calculated without spin–orbit coupling, which would split Sn 5p."], "caution": "The crystal's structure or ground state is in some doubt; see the notes after the results.", "values": {"filled_shells": {"Rh 4d": {"electrons_per_atom": 8.2, "centre_eV": -2.89, "lower_mark_eV": -5.2, "upper_mark_eV": -0.6}, "Sn 5s": {"electrons_per_atom": 1.3, "centre_eV": -8.81, "lower_mark_eV": -9.8, "upper_mark_eV": -3.7}, "Sn 5p": {"electrons_per_atom": 2.6, "centre_eV": -4.42, "lower_mark_eV": -6.3, "upper_mark_eV": -1.5}}, "states_at_the_fermi_level_per_eV_per_atom": 1.29, "mean_states_per_eV_per_atom_in_ranges_from_the_fermi_level": {"−1.5 to 0 eV": 1.28, "−0.3 to 0 eV": 1.44, "0 to 0.3 eV": 1.37, "0 to 1.5 eV": 0.85}, "shares_at_the_fermi_level_percent": {"Rh 4d": 95, "Sn 5p": 1, "the rest": 4}, "states_at_the_fermi_level_per_eV_per_atom_of_its_element": {"Rh 4d": 1.38, "Sn 5s": 0.034, "Sn 5p": 0.093}}, "structure": {"cell": {"a": 8.181, "c": 3.866}, "sites": [["Rh", "8h", 0.3283, 0.3283, 0], ["Rh", "8i", 0.3368, 0, 0], ["Sn", "2a", 0, 0, 0]], "relaxed_in": "r²SCAN", "starting_structure": "a calculated one from the Alexandria database"}, "ground_state": {"method": "r²SCAN", "program": "our DFT code", "energy_above_hull_meV_per_atom": 56, "magnetic_order": "ferromagnetic", "kind_of_order_is_decided_in_this_method": false}, "notes_on_the_results": {"notes": ["Within 1.5 eV of the Fermi level the density of states, per eV and atom and averaged over about 0.1 eV, is highest (1.51) at −0.15 eV. Within 1.5 eV of the Fermi level it is lowest (0.32) at the upper end of that range.", "The remaining notes are on the crystal's structure and ground state.", "The magnetic order is undecided, since the lowest states are too close to rank with confidence. DFT often gives a metal weak moments that the real one lacks, so this one's may not be real."]}, "run_times": {"this_property": ["Our DFT code, r²SCAN single point with density of states (9 atoms, 10×10×10 k-mesh, 19×19×19 k-mesh for the density of states, spin-polarised): 2.1 min on 16 vCPUs (Intel Xeon)."]}}